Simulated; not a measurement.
{"formula": "Ba6Bi3P", "space_group": "P2_1/c", "property": "electric field gradients and quadrupole couplings", "method": {"name": "r²SCAN+rVV10", "program": "dft", "known_error": "In our tests on 74 crystals, 83 quadrupole couplings of various elements lay typically 10% from the measured ones, and within 25% four times in five, though small ones can be far off."}, "notes": ["The gradients are for atoms at rest. Vzz is the tensor's principal value of largest size. A coupling is the size of eQVzz/h, for the isotope's tabulated quadrupole moment Q (Stone, IAEA, INDC(NDS)-0833, 2021, and for Bi arXiv:2503.19488). A site's number counts its element's sites in the structure's order. The gradients are calculated with harder PAW data than usual, which can change the gradients at elements other than Bi by about a tenth.", "Spin–orbit coupling is left out, which can move the gradients at and beside Bi. In our tests it moved some heavy elements' by next to nothing, and Bi's in Bi₂Se₃ by over half.", "The remaining notes are on the crystal's structure and ground state.", "The ground state's two gaps alone don't show whether spin–orbit coupling has inverted the bands.", "Without spin–orbit coupling, the gap in r²SCAN+rVV10 of a compound of Pb, Bi or Po can be far wider than the real one, as it is in PbTe and Bi₂Te₃.", "With spin–orbit coupling a gap in r²SCAN+rVV10 is usually too narrow, unless the bands are inverted, so it needn't be nearer the real one than the gap without."], "structure": {"cell": {"a": 8.452, "b": 9.137, "c": 14.662, "beta": 125.08}, "sites": [["Ba", "4e", 0.1306, 0.1784, 0.4348], ["Ba", "4e", 0.2578, 0.6986, 0.4299], ["Ba", "4e", 0.4022, 0.069, 0.2613], ["Bi", "2a", 0, 0, 0], ["Bi", "4e", 0.221, 0.0812, 0.7491], ["P", "2d", 0.5, 0, 0.5]], "relaxed_in": "r²SCAN+rVV10", "starting_structure": "a calculated one from the Alexandria database"}, "values": {"sites": {"Ba1": {"Vzz_1e21_V_per_m2": -14.3, "asymmetry": 0.32, "isotope": "137Ba", "quadrupole_coupling_size_MHz": 81.6, "highest_NQR_line_MHz": 41.5}, "Ba2": {"Vzz_1e21_V_per_m2": -14.5, "asymmetry": 0.26, "isotope": "137Ba", "quadrupole_coupling_size_MHz": 83.0, "highest_NQR_line_MHz": 41.9}, "Ba3": {"Vzz_1e21_V_per_m2": 13.7, "asymmetry": 0.41, "isotope": "137Ba", "quadrupole_coupling_size_MHz": 78.3, "highest_NQR_line_MHz": 40.2}, "Bi1": {"Vzz_1e21_V_per_m2": 19.5, "asymmetry": 0.36, "Vzz_axis": "at 51° to its shortest bond (to Ba)", "isotope": "209Bi", "quadrupole_coupling_size_MHz": 199, "highest_NQR_line_MHz": 32.9}, "Bi2": {"Vzz_1e21_V_per_m2": -14.5, "asymmetry": 0.57, "Vzz_axis": "towards a neighbouring Ba", "isotope": "209Bi", "quadrupole_coupling_size_MHz": 148, "highest_NQR_line_MHz": 24.1}, "P": {"Vzz_1e21_V_per_m2": 1.6, "asymmetry": 0.48}}}, "ground_state": {"method": "r²SCAN+rVV10", "program": "dft", "energy_above_hull_meV_per_atom": 51, "magnetic_order": "none"}, "notes_on_the_results": {"notes": ["By Löwdin's projections, Bi1's p orbital along the axis of Vzz holds 1.31 electrons, and the two across it 1.34 each on average; Bi2's p orbital along the axis of Vzz holds 1.33 electrons, and the two across it 1.33 each on average. These counts move charge from anions to cations, so they compare only between sites with like neighbours, and to about 0.03 electron. In our tests an imbalance of under 0.2 electron followed the gradient poorly."]}, "run_times": {"this_property": ["r²SCAN+rVV10 single point with electric field gradients (20 atoms, 54 k-points, 800 eV cutoff): 81 s on 16 vCPUs (AMD EPYC).", "r²SCAN+rVV10 single point (20 atoms, 54 k-points): 37 s on 16 vCPUs (AMD EPYC).", "Together these used 31 vCPU-minutes."]}}